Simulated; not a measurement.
{"formula": "MnWO4", "space_group": "C2/c", "property": "electric field gradients and quadrupole couplings", "method": {"name": "r²SCAN+U+rVV10 (U = 1.7 eV on Mn and 3 eV on W)", "program": "dft", "known_error": "In our tests on 74 crystals, none a known magnet or with a U, 83 quadrupole couplings lay typically 10% from the measured ones, but small ones can be far off, and in four salts with nearly degenerate d orbitals Fe's Mössbauer splittings were mostly 1.6 to 3 times too large."}, "notes": ["The gradients are for atoms at rest. Vzz is the tensor's principal value of largest size. A coupling is the size of eQVzz/h, for the isotope's tabulated quadrupole moment Q (Stone, IAEA, INDC(NDS)-0833, 2021). A site's number counts its element's sites in the structure's order.", "Spin–orbit coupling is left out, which can move the gradients at and beside W. In our tests it moved some heavy elements' by next to nothing, and Bi's in Bi₂Se₃ by over half.", "We haven't compared a gradient at W with measurement, so the known error doesn't cover it.", "The gradients are those of the magnetic state, whose order, uneven filling of the orbitals or slight distortion can give a site a gradient or an asymmetry that the structure's symmetry forbids. Where it makes a site's atoms differ, the largest is given. An NQR line leaves out the hyperfine field of that order, which would split it.", "The remaining notes are on the crystal's structure and ground state.", "In our tests on oxides of divalent Mn or Ni, the gap in r²SCAN with a U was mostly too narrow, by up to 1.8 eV.", "r²SCAN+U+rVV10 can choose the wrong magnetic order, or give one to a crystal that really has none."], "caution": "The crystal's structure or ground state is in some doubt; see the notes after the results.", "values": {"sites": {"Mn": {"Vzz_1e21_V_per_m2": -4.14, "asymmetry": 0.7, "Vzz_axis": "at 33° to its shortest bond (to O)", "isotope": "55Mn", "quadrupole_coupling_size_MHz": 33.0, "highest_NQR_line_MHz": 9.17}, "W": {"Vzz_1e21_V_per_m2": -34.3, "asymmetry": 0.43}, "O1": {"Vzz_1e21_V_per_m2": -2.47, "asymmetry": 0.24, "isotope": "17O", "quadrupole_coupling_size_MHz": 1.53, "highest_NQR_line_MHz": 0.454}, "O2": {"Vzz_1e21_V_per_m2": -4.51, "asymmetry": 0.46, "isotope": "17O", "quadrupole_coupling_size_MHz": 2.79, "highest_NQR_line_MHz": 0.805}}}, "structure": {"cell": {"a": 6.727, "b": 11.231, "c": 4.796, "beta": 130.86}, "sites": [["Mn", "4e", 0, 0.1372, 0.25], ["W", "4e", 0, 0.6001, 0.25], ["O", "8f", 0.1786, 0.3015, 0.6926], ["O", "8f", 0.232, 0.4581, 0.2339]], "relaxed_in": "r²SCAN+U+rVV10 (U = 1.7 eV on Mn and 3 eV on W)", "starting_structure": "a calculated one from the Alexandria database"}, "ground_state": {"method": "r²SCAN+U+rVV10", "program": "dft", "energy_above_hull_meV_per_atom": 69, "magnetic_order": "antiferromagnetic"}, "notes_on_the_results": {"notes": ["By Löwdin's projections, Mn's d orbitals hold 5.18 electrons, and dxy + dx²−y² − (dxz + dyz)/2 − dz² is −0.02, with z along the axis of Vzz. These counts move charge from anions to cations, so they compare only between sites with like neighbours, and to about 0.03 electron. A positive imbalance makes Vzz more positive, but uneven p orbitals, which aren't counted, often outweigh it.", "The remaining notes are on the crystal's structure and ground state.", "The crystal's relaxation moved far from the starting structure.", "The crystal's strongest bonds, judged by their lengths, formed layers before its relaxation, and now form a three-dimensional network.", "The crystal lies 69 meV per atom above another structure of this formula, a measured one (COD 9013908) in space group P2/c."]}, "run_times": {"this_property": ["r²SCAN+U+rVV10 single point with electric field gradients (24 atoms, 144 k-points, spin-polarised): 1.9 min on 16 vCPUs (Intel Xeon).", "r²SCAN+U+rVV10 single point (24 atoms, 144 k-points, spin-polarised): 97 s on 16 vCPUs (Intel Xeon).", "Together these used 56 vCPU-minutes."]}}